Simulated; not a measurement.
{"molecule": "ZrF4(NMe3)", "what": "How tetrafluoro(trimethylamine)zirconium ionises, takes up an electron and breaks into ions, in the gas", "formula": "C3H9F4NZr", "ligands": {"NMe3": "trimethylamine"}, "about": "Each species is calculated as one molecule in vacuum, in its lowest form found. Molecules are chosen to fill series, and some have never been made.", "series": ["The ions of MF4(NMe3), in the gas", "The ions of ZrF4L (L neutral), in the gas", "Ions by the loss of F from MF4(NMe3), in the gas", "Ions by the loss of F from ZrF4L (L neutral), in the gas", "Ions by the loss of NMe3 from MF4(NMe3), in the gas", "Ions by the loss of L from ZrF4L (L neutral), in the gas"], "method": {"program": "PySCF 2.15.1, with density fitting. Our own code converges most of its orbitals, by direct minimisation, moves the atoms, and does some of its sums in a faster order.", "structures": "Relaxed in ωB97X-D3(BJ) and def2-TZVP (def2-SVP on C and H past 12 atoms), with core potentials beyond Kr, and with diffuse s and p functions for an anion. Differences of its forces gave the harmonic vibrations. Hirshfeld's charges and spins rest on spherical, spin-restricted Hartree–Fock atoms in their ground configurations, with fractional fillings.", "search": "A neutral's shapes, conformers and spins were searched with the learned potential OrbMol-v2, and then with DFT. Each ion was relaxed in its likely spins, first in def2-SVP, from the neutral's structure, from forms that the potential proposed and, with up to 8 atoms, from stretched and bent ones. It's the lowest form that any start reached, even if its bonds changed. Other isomers weren't searched for, and may lie lower.", "energies": "Differences of single points on those structures, with all electrons and scalar relativity (X2C), in x2c-TZVPPall with diffuse s, p and d functions (on H, x2c-TZVPall with a diffuse s). Each electronic state is the lowest found in ωB97X-D3(BJ), and the other methods start from it. Open shells are unrestricted, and so is a singlet where that was found to lower it. The main method is ωB97M-V, whose VV10 term is added after convergence, and B2GP-PLYP is a double hybrid. Each species has the spin that is lowest in ωB97M-V, unless all three other functionals put another lower. PBE0, and r²SCAN more so, tend to spread a hole or an extra electron too widely, which makes such ions too stable. An anion counts only if it holds its electron, in ωB97M-V and at its own structure, since the energy of one that doesn't depends on the basis.", "shared_terms": "Every method's value includes the same spin–orbit shift, from two-component X2C with Boettger's screening, in a split-valence basis, with 30% exact and 70% non-collinear Slater exchange, whose spin part is scaled where a transition metal's spin would otherwise change. In tests that scaling itself lowered a state by up to 0.14 eV (2% of an ionisation energy), and which states had it isn't recorded. The shift can also miss much of a degenerate level's lowering, which matters most in small radicals of heavy metals. Adiabatic values and thresholds are for 0 K, with the same unscaled zero-point energies. Vertical ones have none. An affinity is positive where the anion lies below the neutral.", "neutrals_whose_search_was_refined_in_PBE0-D3(BJ)_in_dft": ["ZrF4(NMe3)", "ZrF4", "NMe3"]}, "checks_against_measurements": ["On 24 measured vertical ionisation energies of transition metals' compounds (d⁰ and d¹⁰ halides and oxides, metallocenes and two carbonyls), ωB97M-V is off by a mean of 0.22 eV (2.3%), which passes the limit of 5% that was set beforehand, as do its trends. It had no case like this one, so this counts as unchecked.", "On 23 measured adiabatic ionisation energies of transition metals' compounds (small oxides, carbonyls, Cp compounds and three monofluorides), ωB97M-V is off by a mean of 0.22 eV (2.9%), which passes the limit of 5% that was set beforehand, as do its trends. It had no case like this one, so this counts as unchecked.", "On 36 measured adiabatic electron affinities of transition metals' compounds (mostly oxides and carbonyls, with only two halides), ωB97M-V is off by a mean of 0.20 eV (9.8%), which passes the limit of 12% that was set beforehand, as do its trends. It had no case like this one, so this counts as unchecked.", "On 14 measured vertical detachment energies (two thirds of them of metal halides' closed-shell anions), ωB97M-V is off by a mean of 0.13 eV (2.7%), but that is too few to judge. It gave no value for 1 more. Its mean signed error is -2.0%, and its largest is 0.22 eV. Its differences between related molecules are 17% off, and 5 of the 5 that are clearly not zero have the right sign. The other methods' mean errors are PBE0-D3(BJ) 11.1% on 14, r²SCAN-D4 15.0% on 14, B2GP-PLYP-D3(BJ) 5.4% on 14, CCSD(T) 1.2% on 14.", "On 16 measured thresholds of dissociative ionisation (of halomethanes, three hydrides and three carbonyls), ωB97M-V is off by a mean of 0.25 eV (2.1%), which passes the limit of 3% that was set beforehand, as do its trends. It had no case like this one, so this counts as unchecked.", "Vertical affinities and the other thresholds have no check of their own."], "check_of_the_search": "120 of these molecules, of up to 25 atoms, were drawn at random and calculated again from other starts, with twice the search. Of 63 main-group ones, 59 kept their ionisation energies and adiabatic affinity within 0.05 eV (about 0.5% of an ionisation energy), and in 1 a value changed by over 0.2 eV or only one search found the ion. Of 57 with a transition metal, 54 kept their ionisation energies and adiabatic affinity within 0.05 eV (about 0.5% of an ionisation energy), and in none a value changed by over 0.2 eV or only one search found the ion.", "check_in_a_second_code": "Psi4 1.11 repeated ωB97M-V's single points for 56 small molecules drawn at random, from its own first guess and with no search for the electronic state. Of 99 adiabatic ionisation energies and affinities, 88 agree within 0.02 eV (about 0.2% of an ionisation energy, or 1% of an affinity), and 9 differ by over 0.1 eV. In 8 of those Psi4's total energies are the higher, as they would be if it stopped in a higher state. The median difference is 0.3 meV. ", "ionisation": {"vertical_ionisation_energy": {"eV": {"ωB97M-V": 10.7, "PBE0-D3(BJ)": 10.46, "r²SCAN-D4": 10.2, "B2GP-PLYP-D3(BJ)": 10.71}, "agreement": "They agree on its sign, and span 0.51 eV (5% of ωB97M-V's).", "of_which_eV": {"spin–orbit": 0.0}}, "adiabatic_ionisation_energy": {"the_ion_is": "loosely held pieces", "eV": {"ωB97M-V": 8.65, "PBE0-D3(BJ)": 8.4, "r²SCAN-D4": 8.34, "B2GP-PLYP-D3(BJ)": 8.7}, "agreement": "They agree on its sign, and span 0.36 eV (4% of ωB97M-V's).", "of_which_eV": {"zero-point": -0.11, "spin–orbit": 0.0}}, "the_ion's_relaxation_from_the_neutral's_structure_in_ωB97M-V_eV": -1.94, "the_orbital_that_is_emptied_in_ωB97M-V": {"percent_on": {"N 2p": 56, "H 1s": 21, "C 2p": 10, "F 2p": 4}, "rms_radius_Å": 1.7, "without_that_electron_it_is_a": "doublet"}, "notes": ["ZrF4(NMe3)⁺ has 1 stretched or broken Zr–N bond (4.83 Å). Without the long bond, its pieces are ZrF4 (Hirshfeld charge +0.06) and C3H9N (Hirshfeld charge +0.94).", "A spectrum is unlikely to show the adiabatic value, since that form is so unlike the neutral, and a barrier may lie between them."]}, "attachment": {"adiabatic_electron_affinity": {"eV": {"ωB97M-V": -0.17, "PBE0-D3(BJ)": -0.16, "r²SCAN-D4": -0.13, "B2GP-PLYP-D3(BJ)": -0.24}, "agreement": "They agree on its sign, and span 0.11 eV (65% of ωB97M-V's).", "of_which_eV": {"zero-point": 0.07, "spin–orbit": 0.0}}, "anion's_vertical_detachment_energy": {"eV": {"ωB97M-V": 0.83, "PBE0-D3(BJ)": 0.88, "r²SCAN-D4": 0.84, "B2GP-PLYP-D3(BJ)": 0.78}, "agreement": "They agree on its sign, and span 0.10 eV (12% of ωB97M-V's).", "of_which_eV": {"spin–orbit": 0.0}}, "the_extra_electron's_orbital_in_the_relaxed_anion_in_ωB97M-V": {"percent_on": {"Zr 4d": 62, "Zr 5s": 23, "F 2p": 7, "beyond the free atoms' filled and partly filled shells": 6}, "rms_radius_Å": 1.9, "without_that_electron_it_is_a": "singlet"}, "notes": ["At the neutral's structure, ZrF4(NMe3)⁻ isn't bound in these calculations, so no vertical affinity is given.", "In ωB97M-V the anion lies above the neutral and a free electron, so it's at best metastable.", "With its dipole of 5.6 D in ωB97M-V, the neutral may hold an electron very weakly at its own structure, farther out than these bases reach."]}, "breaking": {"a_threshold_is": "The least energy that an electron has to bring, for two parts at rest in their lowest forms. An ion can appear later than that, since no barrier or rate of breaking is calculated, and attachment happens only at the molecule's resonances, which aren't calculated either. A negative threshold means that the step gives out energy. To break a bond into neutrals or an ion pair, an electron usually has to excite the molecule first, which can take several eV more than the energy given. Only the breaks that are listed were calculated, and another, such as one within a ligand or the loss of H2 or HX, may need less.", "breaks": [{"parts": [{"species": "ZrF3(NMe3)", "name": "trifluoro(trimethylamine)zirconium", "spins": {"ZrF3(NMe3)": "doublet", "ZrF3(NMe3)⁺": "singlet", "ZrF3(NMe3)⁻": "singlet"}, "in_ωB97M-V_eV": {"adiabatic ionisation energy": 5.51, "adiabatic electron affinity": 0.32}}, {"species": "F", "name": "fluorine atom", "spins": {"F": "doublet", "F⁺": "triplet", "F⁻": "singlet"}, "in_ωB97M-V_eV": {"adiabatic ionisation energy": 17.43, "adiabatic electron affinity": 3.34}}], "thresholds": [{"bond dissociation energy at 0 K": "ZrF4(NMe3) → ZrF3(NMe3) + F", "eV": {"ωB97M-V": 6.8, "PBE0-D3(BJ)": 6.61, "r²SCAN-D4": 6.75, "B2GP-PLYP-D3(BJ)": 6.8}, "agreement": "They agree on its sign, and span 0.19 eV (3% of ωB97M-V's).", "of_which_eV": {"zero-point": -0.08, "spin–orbit": 0.0}}, {"dissociative ionisation": "e⁻ + ZrF4(NMe3) → ZrF3(NMe3)⁺ + F + 2 e⁻", "eV": {"ωB97M-V": 12.31, "PBE0-D3(BJ)": 12.09, "r²SCAN-D4": 12.25, "B2GP-PLYP-D3(BJ)": 12.26}, "agreement": "They agree on its sign, and span 0.22 eV (2% of ωB97M-V's).", "of_which_eV": {"zero-point": -0.08, "spin–orbit": 0.0}, "dissociation_energy_of_ZrF4(NMe3)⁺_into_these_in_ωB97M-V_eV": 3.66}, {"dissociative ionisation": "e⁻ + ZrF4(NMe3) → ZrF3(NMe3) + F⁺ + 2 e⁻", "eV": {"ωB97M-V": 24.23, "PBE0-D3(BJ)": 24.04, "r²SCAN-D4": 24.27, "B2GP-PLYP-D3(BJ)": 24.17}, "agreement": "They agree on its sign, and span 0.23 eV (1% of ωB97M-V's).", "of_which_eV": {"zero-point": -0.08, "spin–orbit": 0.0}, "dissociation_energy_of_ZrF4(NMe3)⁺_into_these_in_ωB97M-V_eV": 15.58}, {"dissociative attachment": "e⁻ + ZrF4(NMe3) → ZrF3(NMe3)⁻ + F", "eV": {"ωB97M-V": 6.49, "PBE0-D3(BJ)": 6.4, "r²SCAN-D4": 6.55, "B2GP-PLYP-D3(BJ)": 6.48}, "agreement": "They agree on its sign, and span 0.15 eV (2% of ωB97M-V's).", "of_which_eV": {"zero-point": -0.12, "spin–orbit": 0.0}, "dissociation_energy_of_ZrF4(NMe3)⁻_into_these_in_ωB97M-V_eV": 6.31}, {"dissociative attachment": "e⁻ + ZrF4(NMe3) → ZrF3(NMe3) + F⁻", "eV": {"ωB97M-V": 3.47, "PBE0-D3(BJ)": 3.39, "r²SCAN-D4": 3.46, "B2GP-PLYP-D3(BJ)": 3.44}, "agreement": "They agree on its sign, and span 0.08 eV (2% of ωB97M-V's).", "of_which_eV": {"zero-point": -0.08, "spin–orbit": 0.0}, "dissociation_energy_of_ZrF4(NMe3)⁻_into_these_in_ωB97M-V_eV": 3.3}, {"ion pair": "e⁻ + ZrF4(NMe3) → ZrF3(NMe3)⁺ + F⁻ + e⁻", "eV": {"ωB97M-V": 8.97, "PBE0-D3(BJ)": 8.87, "r²SCAN-D4": 8.96, "B2GP-PLYP-D3(BJ)": 8.9}, "agreement": "They agree on its sign, and span 0.10 eV (1% of ωB97M-V's).", "of_which_eV": {"zero-point": -0.08, "spin–orbit": 0.0}}]}, {"parts": [{"species": "ZrF4", "name": "zirconium tetrafluoride", "spins": {"ZrF4": "singlet", "ZrF4⁺": "doublet", "ZrF4⁻": "doublet"}, "in_ωB97M-V_eV": {"adiabatic ionisation energy": 13.81, "adiabatic electron affinity": 0.55}}, {"species": "NMe3", "name": "trimethylamine", "spins": {"NMe3": "singlet", "NMe3⁺": "doublet"}, "in_ωB97M-V_eV": {"adiabatic ionisation energy": 7.72}, "notes": ["No form of NMe3⁻ was found that holds its electron and lies less than 1 eV above NMe3, in ωB97X-D3(BJ) and without zero-point energy."]}], "thresholds": [{"bond dissociation energy at 0 K": "ZrF4(NMe3) → ZrF4 + NMe3", "eV": {"ωB97M-V": 1.17, "PBE0-D3(BJ)": 1.08, "r²SCAN-D4": 1.12, "B2GP-PLYP-D3(BJ)": 1.25}, "agreement": "They agree on its sign, and span 0.17 eV (15% of ωB97M-V's).", "of_which_eV": {"zero-point": -0.09, "spin–orbit": 0.0}}, {"dissociative ionisation": "e⁻ + ZrF4(NMe3) → ZrF4⁺ + NMe3 + 2 e⁻", "eV": {"ωB97M-V": 14.97, "PBE0-D3(BJ)": 14.73, "r²SCAN-D4": 14.58, "B2GP-PLYP-D3(BJ)": 15.28}, "agreement": "They agree on its sign, and span 0.70 eV (5% of ωB97M-V's).", "of_which_eV": {"zero-point": -0.11, "spin–orbit": 0.0}, "dissociation_energy_of_ZrF4(NMe3)⁺_into_these_in_ωB97M-V_eV": 6.33}, {"dissociative ionisation": "e⁻ + ZrF4(NMe3) → ZrF4 + NMe3⁺ + 2 e⁻", "eV": {"ωB97M-V": 8.89, "PBE0-D3(BJ)": 8.64, "r²SCAN-D4": 8.58, "B2GP-PLYP-D3(BJ)": 8.95}, "agreement": "They agree on its sign, and span 0.37 eV (4% of ωB97M-V's).", "of_which_eV": {"zero-point": -0.13, "spin–orbit": 0.0}, "dissociation_energy_of_ZrF4(NMe3)⁺_into_these_in_ωB97M-V_eV": 0.24}, {"dissociative attachment": "e⁻ + ZrF4(NMe3) → ZrF4⁻ + NMe3", "eV": {"ωB97M-V": 0.62, "PBE0-D3(BJ)": 0.52, "r²SCAN-D4": 0.54, "B2GP-PLYP-D3(BJ)": 0.7}, "agreement": "They agree on its sign, and span 0.18 eV (29% of ωB97M-V's).", "of_which_eV": {"zero-point": -0.13, "spin–orbit": 0.0}, "dissociation_energy_of_ZrF4(NMe3)⁻_into_these_in_ωB97M-V_eV": 0.44}, {"ion pair": "e⁻ + ZrF4(NMe3) → ZrF4⁻ + NMe3⁺ + e⁻", "eV": {"ωB97M-V": 8.34, "PBE0-D3(BJ)": 8.09, "r²SCAN-D4": 8.01, "B2GP-PLYP-D3(BJ)": 8.4}, "agreement": "They agree on its sign, and span 0.39 eV (5% of ωB97M-V's).", "of_which_eV": {"zero-point": -0.18, "spin–orbit": 0.0}}]}], "notes": ["In ωB97M-V the lowest dissociative ionisation here is e⁻ + ZrF4(NMe3) → ZrF4 + NMe3⁺ + 2 e⁻, at 8.89 eV. It's the lowest in the other methods too.", "In ωB97M-V the lowest dissociative attachment here is e⁻ + ZrF4(NMe3) → ZrF4⁻ + NMe3, at 0.62 eV. It's the lowest in the other methods too."]}, "structures": [{"species": "ZrF4(NMe3)", "spin": "singlet", "in_ωB97X-D3(BJ)": {"parts": [{"part": "Zr", "count": 1, "Hirshfeld_charge_e": 0.86}, {"part": "F", "count": 4, "distances_Å": {"Zr–F": 1.926}, "Hirshfeld_charge_e": -0.28}, {"part": "NMe3", "count": 1, "distances_Å": {"Zr–N": 2.43}, "Hirshfeld_charge_e": 0.27}], "angles_degrees": {"F–Zr–F": [99, 118], "F–Zr–N": [81, 180]}, "zero_point_energy_eV": 3.605, "atoms_Å": "Zr 0.000 0.000 0.000; F -0.811 -1.665 -0.531; F -0.489 1.583 -0.984; F 1.759 -0.272 -0.721; F 0.467 0.211 1.857; C -2.269 1.664 1.574; N -2.224 0.347 0.914; C -2.510 -0.718 1.893; C -3.207 0.299 -0.183; H -1.522 1.693 2.380; H -3.270 1.854 2.002; H -2.037 2.448 0.840; H -2.461 -1.695 1.394; H -1.761 -0.685 2.696; H -3.515 -0.586 2.332; H -2.977 1.087 -0.913; H -3.153 -0.679 -0.679; H -4.231 0.453 0.203"}}, {"species": "ZrF4(NMe3)⁺", "spin": "doublet", "⟨S²⟩_in_ωB97M-V": 0.75, "starts_relaxed": {"by the learned potential": 22, "by DFT": 3}, "in_ωB97X-D3(BJ)": {"parts": [{"part": "Zr", "count": 1, "Hirshfeld_charge_e": 1.08, "Hirshfeld_spin": 0.0}, {"part": "F", "count": 3, "distances_Å": {"Zr–F": 1.888}, "Hirshfeld_charge_e": -0.25, "Hirshfeld_spin": 0.0}, {"part": "F", "count": 1, "distances_Å": {"Zr–F": 1.944}, "Hirshfeld_charge_e": -0.28, "Hirshfeld_spin": 0.0}, {"part": "NMe3", "count": 1, "distances_Å": {"Zr–N": 4.833}, "Hirshfeld_charge_e": 0.94, "Hirshfeld_spin": 1.0}], "angles_degrees": {"F–Zr–F": [106, 107, 112], "F–Zr–N": [2, 104, 107, 109]}, "zero_point_energy_eV": 3.494, "atoms_Å": "Zr 0.000 0.000 0.000; F 0.073 -1.176 -1.475; F -1.838 0.613 0.153; F 1.084 1.524 -0.254; F 0.398 -0.881 1.621; C -4.160 2.730 0.740; N -4.604 1.376 0.509; C -4.692 0.449 1.612; C -4.870 0.924 -0.835; H -4.054 2.921 1.814; H -4.883 3.429 0.288; H -3.187 2.861 0.233; H -5.059 -0.524 1.267; H -3.685 0.344 2.053; H -5.363 0.868 2.380; H -4.812 1.762 -1.540; H -4.117 0.158 -1.093; H -5.867 0.455 -0.867"}}, {"species": "ZrF4(NMe3)⁻", "spin": "doublet", "⟨S²⟩_in_ωB97M-V": 0.75, "starts_relaxed": {"by the learned potential": 22, "by DFT": 2}, "in_ωB97X-D3(BJ)": {"parts": [{"part": "Zr", "count": 1, "Hirshfeld_charge_e": 0.44, "Hirshfeld_spin": 0.82}, {"part": "F", "count": 2, "distances_Å": {"Zr–F": 2.012}, "Hirshfeld_charge_e": -0.36, "Hirshfeld_spin": 0.02}, {"part": "F", "count": 1, "distances_Å": {"Zr–F": 2.046}, "Hirshfeld_charge_e": -0.36, "Hirshfeld_spin": 0.04}, {"part": "F", "count": 1, "distances_Å": {"Zr–F": 1.995}, "Hirshfeld_charge_e": -0.37, "Hirshfeld_spin": 0.02}, {"part": "NMe3", "count": 1, "distances_Å": {"Zr–N": 2.574}, "Hirshfeld_charge_e": 0.01, "Hirshfeld_spin": 0.08}], "angles_degrees": {"F–Zr–F": [94, 97, 132, 152], "F–Zr–N": [73, 81, 155]}, "zero_point_energy_eV": 3.536, "atoms_Å": "Zr 0.000 0.000 0.000; F -1.007 -1.358 -1.090; F -0.789 1.674 -0.873; F 1.758 -0.916 -0.224; F 0.507 0.859 1.746; C -2.403 1.618 1.671; N -2.353 0.322 0.994; C -2.571 -0.767 1.941; C -3.333 0.272 -0.090; H -1.631 1.649 2.452; H -3.404 1.797 2.120; H -2.179 2.405 0.938; H -2.486 -1.728 1.414; H -1.798 -0.730 2.722; H -3.575 -0.699 2.418; H -3.101 1.070 -0.809; H -3.248 -0.692 -0.610; H -4.366 0.403 0.297"}}], "run_times": ["ωB97X-D3(BJ) relaxations of a neutral species, with its vibrations, and its single points in four functionals and with spin–orbit coupling, and its ions at that structure, its Hartree–Fock orbitals and its dipole in small fields, in PySCF, 2 runs (17 to 18 atoms): 1,364 to 2,180 s each on 8 vCPUs (AMD EPYC).", "search over the ions' shapes, conformers and spins, with the learned potential OrbMol-v2, 4 runs (5 to 18 atoms): 17 to 83 s each on 4 vCPUs (AMD EPYC).", "ωB97X-D3(BJ) relaxations of a cation, with its vibrations, and its single points in four functionals and with spin–orbit coupling, in PySCF, 2 runs (17 to 18 atoms): 515 to 1,186 s each on 8 vCPUs (AMD EPYC).", "ωB97X-D3(BJ) relaxations of an anion, with its vibrations, and its single points in four functionals and with spin–orbit coupling, in PySCF, 2 runs (17 to 18 atoms): 1,389 to 1,683 s each on 8 vCPUs (AMD EPYC).", "search over shapes, conformers and spins, with the learned potential OrbMol-v2 (17 atoms): 37 s on 4 vCPUs (Intel Xeon).", "ωB97X-D3(BJ) relaxations of a neutral species, with its vibrations, and its single points in four functionals and with spin–orbit coupling, and its ions at that structure, its Hartree–Fock orbitals and its dipole in small fields, in PySCF, 3 runs (1 to 13 atoms): 14 to 419 s each on 4 vCPUs (AMD EPYC).", "ωB97X-D3(BJ) relaxations of a cation, with its vibrations, and its single points in four functionals and with spin–orbit coupling, in PySCF, 3 runs (1 to 13 atoms): 10 to 886 s each on 4 vCPUs (AMD EPYC).", "ωB97X-D3(BJ) relaxations of an anion, with its vibrations, and its single points in four functionals and with spin–orbit coupling, in PySCF, 2 runs (1 to 5 atoms): 13 to 472 s each on 4 vCPUs (AMD EPYC).", "ωB97X-D3(BJ) relaxations of an anion, in PySCF (13 atoms): 129 s on 4 vCPUs (AMD EPYC)."]}